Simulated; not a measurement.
{"material": "amorphous C₄₂N₂₈Si₂₅H₅ at 2.903 g/cm³", "family": "covalent amorphous films", "design": {"base": "C", "second": "H", "second_percent": 5, "third": "Si", "third_percent": 25, "fourth": "N", "fourth_percent": 28, "packing": 95}, "nominal_atomic_percent": {"C": 42.0, "H": 5.0, "N": 28.0, "Si": 25.0}, "method": "Learned potentials (NEPs) cooled 6 melts of about 104 atoms (starting temperature 4000 K) at 8.8 to 35 K/ps, at the design's density. Of several coolings of each, the amorphous one of lowest energy was annealed by the learned potential PET-MAD. The amorphous ones were 4 from NEP89. r²SCAN+rVV10 then relaxed each glass's atoms at 0 K. Springs hindered gas molecules from forming while it was hot, and where there is Si they also hinder any O from bonding to C or H. The density is an input. So fast a quench leaves far more dangling bonds than a real film has, and the composition may really crystallise or unmix. VASP then calculated the cells in r²SCAN+rVV10 at one k-point, without spin. A cell counts as relaxed if no force is over 0.15 eV/Å. A learned potential proposes how the ions follow a strain or a field, and directions in which it slides are pinned. That can leave one cell's modulus a fifth too high. The moduli are Voigt's averages, an upper bound. Neighbours are counted within 0.4 Å of the sum of their covalent radii but not across four-membered rings, and their means are over the atoms other than hydrogen. The mean bond length averages each kind of bond's median, and leaves out bonds to hydrogen. The formation energy is from the elements' crystals and molecules, whose runs had their own cutoff and k-meshes, with no correction. The electrons' responses are plain r²SCAN's. The spectrum is of independent electrons on a finer mesh, with the empty bands raised by HSE06's shift. The index is at 633 nm, from ε∞ in a finite field, with that spectrum's dispersion. A defect's absorption can pull a cell's index below √ε∞.", "check_against_measurements": {"summary": "Against measurements on deposited films, at their measured densities, this method's mean error, and its root-mean-square error in a change, were: Young's modulus 15% high and 31% (9 cases, and 4 with no value); index 31% high and 76% (10 cases, and 7 with no value); dielectric constant κ 4% low and 23% (13 cases, and 1 with no value). Over amorphous materials of all sorts, they were 1% high and 2% for 50 bond lengths, and 1% high and 13% for 53 coordination numbers. The index did no better than predicting no change. No formation energy or thermal conductivity was compared.", "properties": {"Young's modulus": {"bar": "missed, with an error in a change of 31%, against a bar of 22% and 143% for predicting no change", "least_change_taken_as_resolved": "37%"}, "dielectric constant κ": {"bar": "missed, with an error in a change of 23%, against a bar of 15% and 40% for predicting no change", "least_change_taken_as_resolved": "27%"}, "mean bond length": {"bar": "missed, with an error in a change of 2.7% among films, against a bar of 2% and 22% for predicting no change", "least_change_taken_as_resolved": "4%"}, "mean coordination number": {"bar": "missed, with an error in a change of 13% (15% among films), against a bar of 10% and 69% for predicting no change", "least_change_taken_as_resolved": "17%"}}, "failed": {"refractive index": "an error in a change of 76%, against a bar of 3.5% and 18% for predicting no change"}}, "caution": "Some of these results are doubtful; see the notes after them.", "density_g_per_cm3": {"mean": 2.903, "standard_error": 0.0, "cells": 4}, "youngs_modulus_gpa": {"mean": 291.571, "standard_error": 2.266, "cells": 4}, "mean_coordination": {"mean": 3.407, "standard_error": 0.017, "cells": 4}, "mean_bond_length_angstrom": {"mean": 1.654, "standard_error": 0.004, "cells": 4}, "formation_energy_ev_per_atom": {"mean": -0.213, "standard_error": 0.016, "cells": 4}, "pressure_gpa": {"mean": 4.342, "standard_error": 0.391, "cells": 4}, "reuss_lower_bound_on_youngs_modulus_gpa": 272.065, "neighbours": {"C": {"C": {"number": 2.56, "median_distance_angstrom": 1.463}, "H": {"number": 0.12, "median_distance_angstrom": 1.089}, "N": {"number": 0.131, "median_distance_angstrom": 1.415}, "Si": {"number": 0.497, "median_distance_angstrom": 1.881}}, "H": {"C": {"number": 1.0, "median_distance_angstrom": 1.089}}, "N": {"C": {"number": 0.197, "median_distance_angstrom": 1.415}, "Si": {"number": 2.803, "median_distance_angstrom": 1.737}}, "Si": {"C": {"number": 0.837, "median_distance_angstrom": 1.881}, "N": {"number": 3.154, "median_distance_angstrom": 1.737}, "Si": {"number": 0.038, "median_distance_angstrom": 2.449}}}, "notes_on_the_results": {"known_limit": "A later test found that the cells of amorphous C₄₂N₂₈Si₂₅H₅ at 2.903 g/cm³ (a packing of 95) have partly unmixed. On average, C is 62% of the atoms in a cell's richer half and 18% in the other, where a random mix would give about 50% and 34%. The means over the cells may therefore depend on their size, and needn't be a uniform film's. ", "remarks": ["2 of the 6 melts ended with crystallites or stacked layers, and are left out.", "Cell 1 gave no response to a field. Its gap in r²SCAN is under 0.25 eV, which is too narrow for a finite field.", "Cell 2 gave no response to a field. Its gap in r²SCAN is under 0.25 eV, which is too narrow for a finite field.", "Cell 4 gave no response to a field. The electrons didn't reach self-consistency.", "HSE06's highest filled and lowest empty levels at Γ, which may be a defect's, lie 0.24, 0.45, 0.92 eV apart in the cells. It puts the six levels on each side of the gap 0.64 eV further apart, on average, than r²SCAN does."]}, "run_times": ["melt and quenches on learned NEPs in LAMMPS, and an anneal on PET-MAD-S 1.6, 6 runs (103 to 106 atoms): 5,315 to 5,625 s each on 4 vCPUs (AMD EPYC).", "r²SCAN+rVV10 relaxation in VASP, 4 runs (103 to 106 atoms): 358 to 1,631 s each on 16 vCPUs (AMD EPYC).", "a step, with no result, 3 runs: 43 to 4,077 s each on 16 vCPUs (AMD EPYC, Intel Xeon).", "r²SCAN+rVV10 elastic constants in VASP, 4 runs (103 to 106 atoms): 560 to 742 s each on 16 vCPUs (AMD EPYC).", "HSE06 levels in VASP, 3 runs (103 to 106 atoms): 135 to 514 s each on 16 vCPUs (AMD EPYC).", "r²SCAN optical spectrum in VASP, 3 runs (103 to 106 atoms): 233 to 347 s each on 16 vCPUs (AMD EPYC)."]}